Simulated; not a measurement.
{"formula": "ScCu3Zn2", "space_group": "P6_3/mmc", "property": "electric field gradients and quadrupole couplings", "method": {"name": "r²SCAN", "program": "dft", "known_error": "In our tests on 74 crystals, 83 quadrupole couplings of various elements lay typically 10% from the measured ones, and within 25% four times in five, though small ones can be far off."}, "notes": ["The gradients are for atoms at rest. Vzz is the tensor's principal value of largest size. A coupling is the size of eQVzz/h, for the isotope's tabulated quadrupole moment Q (Stone, IAEA, INDC(NDS)-0833, 2021). A site's number counts its element's sites in the structure's order."], "caution": "Some of these results are doubtful; see the notes after them.", "values": {"sites": {"Sc": {"Vzz_1e21_V_per_m2": -1.4, "asymmetry": 0.0, "isotope": "45Sc", "quadrupole_coupling_size_MHz": 7.47, "highest_NQR_line_MHz": 1.6}, "Cu1": {"Vzz_1e21_V_per_m2": 1.23, "asymmetry": 0.0, "Vzz_axis": "along c (towards a neighbouring Sc)", "isotope": "63Cu", "quadrupole_coupling_size_MHz": 6.53, "highest_NQR_line_MHz": 3.26}, "Cu2": {"Vzz_1e21_V_per_m2": -0.5, "asymmetry": 0.0, "Vzz_axis": "along c (along its bonds to Cu and Zn)", "isotope": "63Cu", "quadrupole_coupling_size_MHz": 2.64, "highest_NQR_line_MHz": 1.32}, "Zn": {"Vzz_1e21_V_per_m2": 3.83, "asymmetry": 0.0, "isotope": "67Zn", "quadrupole_coupling_size_MHz": 11.3, "highest_NQR_line_MHz": 3.39}}}, "structure": {"cell": {"a": 4.144, "c": 11.467}, "sites": [["Sc", "2b", 0, 0, 0.25], ["Cu", "2a", 0, 0, 0], ["Cu", "4f", "1/3", "2/3", 0.1343], ["Zn", "4f", "1/3", "2/3", 0.5834]], "relaxed_in": "r²SCAN", "starting_structure": "a calculated one from the Alexandria database"}, "ground_state": {"method": "r²SCAN", "program": "dft", "energy_above_hull_meV_per_atom": 52, "magnetic_order": "none"}, "notes_on_the_results": {"notes": ["At Cu1, a coarser mesh of k-points changes the gradient by 10%.", "At Cu2, a coarser mesh of k-points changes the gradient by 22%.", "By Löwdin's projections, Cu1's d orbitals hold 9.79 electrons, and dxy + dx²−y² − (dxz + dyz)/2 − dz² is +0.02, with z along the axis of Vzz; Cu2's d orbitals hold 9.76 electrons, and dxy + dx²−y² − (dxz + dyz)/2 − dz² is −0.01, with z along the axis of Vzz. These counts move charge from anions to cations, so they compare only between sites with like neighbours, and to about 0.03 electron. A positive imbalance makes Vzz more positive, but uneven p orbitals, which aren't counted, often outweigh it.", "At Sc and Zn, a coarser mesh of k-points may change the gradient by up to a quarter, or by 0.04 × 10²¹ V/m² where it is small."]}, "run_times": {"this_property": ["r²SCAN single point with electric field gradients (12 atoms, 1,350 k-points): 31 s on 16 vCPUs (Intel Xeon).", "r²SCAN single point with electric field gradients (12 atoms, 720 k-points): 45 s on 4 vCPUs (Intel Xeon).", "r²SCAN single point (12 atoms, 720 k-points): 61 s on 4 vCPUs (Intel Xeon).", "Together these used 15 vCPU-minutes."]}}